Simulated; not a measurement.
{"series": "On fluorinated α-Al₂O₃(0001), with 15.3 F per nm², HL hands one L to one Al atom, and leaves with one of the surface's halogen atoms", "what_changes": "the ligand L", "about": "These values are gathered from the members' own records, and the series may have further members that aren't given here. A pair of members is compared in the methods that have both. The methods disagree on it if two put it in opposite orders, each by more than any stated margin, and it's otherwise too close to tell if one is within that margin. Signs are counted likewise. A percentage is null where the mean size is within the margin. Agreement between methods doesn't show that they're right.", "quantities": [{"quantity": "the barrier from the lowest earlier minimum on the surface to the saddle, in eV", "methods_and_checks": ["A model of a step in thermal atomic layer etching. Materials and reagents are varied systematically, so this pair needn't be a known or workable etch. A star marks what is bound to the surface. Each gas is the one written molecule, though some would condense or form dimers, as those of Al and Ga do strongly. Plane-wave PAW DFT on slabs in the DFT code, with no zero-point terms. A learned potential proposed the structures, r²SCAN+rVV10 converged them, and any other method is a single point on those. This sort missed our check against the temperatures at which chlorosilanes begin to exchange Cl for F on fluoride powders, which tests only an order. Over 14 cases, the path's highest point over the free reagent in r²SCAN+rVV10 put 16 of 22 like pairs (73%) in the measured order, where the mark was 75% and chance gives 50%. No other reagent or sort of surface was tested. Si(CH₃)₄, which doesn't react, lay above SiCl₄ on 5 of the 5 fluorides that have both values, where the mark was 5 of 6. No single step's measured barrier was found. RPBE has no dispersion term, so can put a state that dispersion binds, as it does a large adsorbed molecule, far too high. The methods' agreement is therefore also counted without it. A search with twice the effort and another seed led DFT to a highest saddle or a product over 0.1 eV lower in 8 of 28 repeated cases (by up to 1.19 eV), and to another sort of outcome in 3. On bare oxides alone, it found a lower one in 4 of 7. "], "members": [{"member": "Br", "note": "F* + HBr → Br* + HF. H goes to a bridging F of the same Al atom. A learned potential found a lower route with no saddle. Its own record lists a doubt.", "r²SCAN+rVV10": 3.45, "HSE06-D3(BJ)": 3.38, "rev-vdW-DF2": 3.42, "RPBE": 3.73, "ωB97M-V": 3.49}, {"member": "Cl", "note": "F* + HCl → Cl* + HF. H goes to a bridging F of the same Al atom. A learned potential found a lower route with no saddle. Its own record lists a doubt.", "r²SCAN+rVV10": 3.32, "HSE06-D3(BJ)": 3.28, "rev-vdW-DF2": 3.32, "RPBE": 3.71, "ωB97M-V": 3.36}, {"member": "HCOO", "note": "F* + HCOOH → HCOO* + HF. H goes to a bridging F that isn't bonded to that Al atom. Once the gas had left, the ligand moved to another atom. No saddle was found on its path, and the barrier is unknown."}, {"member": "I", "note": "F* + HI → I* + HF. H goes to a bridging F of the same Al atom. A learned potential found a lower route with no saddle. Its own record lists a doubt.", "r²SCAN+rVV10": 3.66, "HSE06-D3(BJ)": 3.54, "rev-vdW-DF2": 3.59, "RPBE": 3.84, "ωB97M-V": 3.71}, {"member": "acac", "note": "F* + Hacac → acac* + HF. acac is acetylacetonate. H goes to a bridging F that isn't bonded to that Al atom. The path also pulls the metal atom from its site. In r²SCAN+rVV10 this path's own products lie 1.0 eV above the saddle. No path was converged up to one of its minima, so a higher saddle may lie there. In r²SCAN+rVV10 another proposed path, which wasn't followed, has a saddle 1.1 eV lower. Its path's highest saddle is another motion's."}, {"member": "hfac", "note": "F* + Hhfac → hfac* + HF. hfac is hexafluoroacetylacetonate. H goes to a bridging F that isn't bonded to that Al atom. Once the gas had left, the ligand moved to another atom. No saddle was found on its path, and the barrier is unknown."}], "agreement": {"margin": 0.03, "all methods but RPBE": {"on_each_member's_sign": {"agree": 3, "disagree": 0}, "on_each_pair's_order": {"agree": 3, "disagree": 0}}, "all methods": {"on_each_member's_sign": {"agree": 3, "disagree": 0}, "on_each_pair's_order": {"agree": 2, "disagree": 0, "too_close_to_tell": 1}}, "HSE06-D3(BJ) against r²SCAN+rVV10": {"on_each_member's_sign": {"agree": 3, "disagree": 0}, "on_each_pair's_order": {"agree": 3, "disagree": 0}, "mean_difference": -0.0767, "mean_absolute_difference_as_percent_of_the_mean_size": 2.2, "mean_absolute_difference_in_changes_between_members_as_percent_of_their_mean_size": 23.5}, "rev-vdW-DF2 against r²SCAN+rVV10": {"on_each_member's_sign": {"agree": 3, "disagree": 0}, "on_each_pair's_order": {"agree": 3, "disagree": 0}, "mean_difference": -0.0333, "mean_absolute_difference_as_percent_of_the_mean_size": 1.0, "mean_absolute_difference_in_changes_between_members_as_percent_of_their_mean_size": 20.6}, "ωB97M-V against r²SCAN+rVV10": {"on_each_member's_sign": {"agree": 3, "disagree": 0}, "on_each_pair's_order": {"agree": 3, "disagree": 0}, "mean_difference": 0.0433, "mean_absolute_difference_as_percent_of_the_mean_size": 1.2, "mean_absolute_difference_in_changes_between_members_as_percent_of_their_mean_size": 2.9}, "RPBE against r²SCAN+rVV10": {"on_each_member's_sign": {"agree": 3, "disagree": 0}, "on_each_pair's_order": {"agree": 2, "disagree": 0, "too_close_to_tell": 1}, "mean_difference": 0.283, "mean_absolute_difference_as_percent_of_the_mean_size": 8.1, "mean_absolute_difference_in_changes_between_members_as_percent_of_their_mean_size": 61.8}}}, {"quantity": "the largest rise on the whole way from the reactants to the products, any desorption included, in eV", "methods_and_checks": ["A model of a step in thermal atomic layer etching. Materials and reagents are varied systematically, so this pair needn't be a known or workable etch. A star marks what is bound to the surface. Each gas is the one written molecule, though some would condense or form dimers, as those of Al and Ga do strongly. Plane-wave PAW DFT on slabs in the DFT code, with no zero-point terms. A learned potential proposed the structures, r²SCAN+rVV10 converged them, and any other method is a single point on those. This sort missed our check against the temperatures at which chlorosilanes begin to exchange Cl for F on fluoride powders, which tests only an order. Over 14 cases, the path's highest point over the free reagent in r²SCAN+rVV10 put 16 of 22 like pairs (73%) in the measured order, where the mark was 75% and chance gives 50%. No other reagent or sort of surface was tested. Si(CH₃)₄, which doesn't react, lay above SiCl₄ on 5 of the 5 fluorides that have both values, where the mark was 5 of 6. No single step's measured barrier was found. RPBE has no dispersion term, so can put a state that dispersion binds, as it does a large adsorbed molecule, far too high. The methods' agreement is therefore also counted without it. A search with twice the effort and another seed led DFT to a highest saddle or a product over 0.1 eV lower in 8 of 28 repeated cases (by up to 1.19 eV), and to another sort of outcome in 3. On bare oxides alone, it found a lower one in 4 of 7. "], "members": [{"member": "Br", "note": "F* + HBr → Br* + HF. H goes to a bridging F of the same Al atom. A learned potential found a lower route with no saddle. Its own record lists a doubt.", "r²SCAN+rVV10": 3.45, "HSE06-D3(BJ)": 3.38, "rev-vdW-DF2": 3.42, "RPBE": 3.8, "ωB97M-V": 3.49}, {"member": "Cl", "note": "F* + HCl → Cl* + HF. H goes to a bridging F of the same Al atom. A learned potential found a lower route with no saddle. Its own record lists a doubt.", "r²SCAN+rVV10": 3.32, "HSE06-D3(BJ)": 3.28, "rev-vdW-DF2": 3.32, "RPBE": 3.76, "ωB97M-V": 3.36}, {"member": "HCOO", "note": "F* + HCOOH → HCOO* + HF. H goes to a bridging F that isn't bonded to that Al atom. Once the gas had left, the ligand moved to another atom. No saddle was found on its path, and the barrier is unknown."}, {"member": "I", "note": "F* + HI → I* + HF. H goes to a bridging F of the same Al atom. A learned potential found a lower route with no saddle. Its own record lists a doubt.", "r²SCAN+rVV10": 3.66, "HSE06-D3(BJ)": 3.54, "rev-vdW-DF2": 3.59, "RPBE": 3.91, "ωB97M-V": 3.71}, {"member": "acac", "note": "F* + Hacac → acac* + HF. acac is acetylacetonate. H goes to a bridging F that isn't bonded to that Al atom. The path also pulls the metal atom from its site. In r²SCAN+rVV10 this path's own products lie 1.0 eV above the saddle. No path was converged up to one of its minima, so a higher saddle may lie there. In r²SCAN+rVV10 another proposed path, which wasn't followed, has a saddle 1.1 eV lower. Its path ends far above the lowest product."}, {"member": "hfac", "note": "F* + Hhfac → hfac* + HF. hfac is hexafluoroacetylacetonate. H goes to a bridging F that isn't bonded to that Al atom. Once the gas had left, the ligand moved to another atom. Its path ends far above the lowest product."}], "agreement": {"margin": 0.03, "all methods but RPBE": {"on_each_member's_sign": {"agree": 3, "disagree": 0}, "on_each_pair's_order": {"agree": 3, "disagree": 0}}, "all methods": {"on_each_member's_sign": {"agree": 3, "disagree": 0}, "on_each_pair's_order": {"agree": 3, "disagree": 0}}, "HSE06-D3(BJ) against r²SCAN+rVV10": {"on_each_member's_sign": {"agree": 3, "disagree": 0}, "on_each_pair's_order": {"agree": 3, "disagree": 0}, "mean_difference": -0.0767, "mean_absolute_difference_as_percent_of_the_mean_size": 2.2, "mean_absolute_difference_in_changes_between_members_as_percent_of_their_mean_size": 23.5}, "rev-vdW-DF2 against r²SCAN+rVV10": {"on_each_member's_sign": {"agree": 3, "disagree": 0}, "on_each_pair's_order": {"agree": 3, "disagree": 0}, "mean_difference": -0.0333, "mean_absolute_difference_as_percent_of_the_mean_size": 1.0, "mean_absolute_difference_in_changes_between_members_as_percent_of_their_mean_size": 20.6}, "ωB97M-V against r²SCAN+rVV10": {"on_each_member's_sign": {"agree": 3, "disagree": 0}, "on_each_pair's_order": {"agree": 3, "disagree": 0}, "mean_difference": 0.0433, "mean_absolute_difference_as_percent_of_the_mean_size": 1.2, "mean_absolute_difference_in_changes_between_members_as_percent_of_their_mean_size": 2.9}, "RPBE against r²SCAN+rVV10": {"on_each_member's_sign": {"agree": 3, "disagree": 0}, "on_each_pair's_order": {"agree": 3, "disagree": 0}, "mean_difference": 0.347, "mean_absolute_difference_as_percent_of_the_mean_size": 10.0, "mean_absolute_difference_in_changes_between_members_as_percent_of_their_mean_size": 55.9}}}, {"quantity": "the saddle's energy from the gas, in eV", "methods_and_checks": ["A model of a step in thermal atomic layer etching. Materials and reagents are varied systematically, so this pair needn't be a known or workable etch. A star marks what is bound to the surface. Each gas is the one written molecule, though some would condense or form dimers, as those of Al and Ga do strongly. Plane-wave PAW DFT on slabs in the DFT code, with no zero-point terms. A learned potential proposed the structures, r²SCAN+rVV10 converged them, and any other method is a single point on those. This sort missed our check against the temperatures at which chlorosilanes begin to exchange Cl for F on fluoride powders, which tests only an order. Over 14 cases, the path's highest point over the free reagent in r²SCAN+rVV10 put 16 of 22 like pairs (73%) in the measured order, where the mark was 75% and chance gives 50%. No other reagent or sort of surface was tested. Si(CH₃)₄, which doesn't react, lay above SiCl₄ on 5 of the 5 fluorides that have both values, where the mark was 5 of 6. No single step's measured barrier was found. RPBE has no dispersion term, so can put a state that dispersion binds, as it does a large adsorbed molecule, far too high. The methods' agreement is therefore also counted without it. A search with twice the effort and another seed led DFT to a highest saddle or a product over 0.1 eV lower in 8 of 28 repeated cases (by up to 1.19 eV), and to another sort of outcome in 3. On bare oxides alone, it found a lower one in 4 of 7. "], "members": [{"member": "Br", "note": "F* + HBr → Br* + HF. H goes to a bridging F of the same Al atom. A learned potential found a lower route with no saddle. Its own record lists a doubt.", "r²SCAN+rVV10": 3.29, "HSE06-D3(BJ)": 3.17, "rev-vdW-DF2": 3.29, "RPBE": 3.8, "ωB97M-V": 3.34}, {"member": "Cl", "note": "F* + HCl → Cl* + HF. H goes to a bridging F of the same Al atom. A learned potential found a lower route with no saddle. Its own record lists a doubt.", "r²SCAN+rVV10": 3.17, "HSE06-D3(BJ)": 3.11, "rev-vdW-DF2": 3.2, "RPBE": 3.76, "ωB97M-V": 3.22}, {"member": "HCOO", "note": "F* + HCOOH → HCOO* + HF. H goes to a bridging F that isn't bonded to that Al atom. Once the gas had left, the ligand moved to another atom. No saddle was found on its path, and the barrier is unknown."}, {"member": "I", "note": "F* + HI → I* + HF. H goes to a bridging F of the same Al atom. A learned potential found a lower route with no saddle. Its own record lists a doubt.", "r²SCAN+rVV10": 3.5, "HSE06-D3(BJ)": 3.3, "rev-vdW-DF2": 3.45, "RPBE": 3.91, "ωB97M-V": 3.54}, {"member": "acac", "note": "F* + Hacac → acac* + HF. acac is acetylacetonate. H goes to a bridging F that isn't bonded to that Al atom. The path also pulls the metal atom from its site. In r²SCAN+rVV10 this path's own products lie 1.0 eV above the saddle. No path was converged up to one of its minima, so a higher saddle may lie there. In r²SCAN+rVV10 another proposed path, which wasn't followed, has a saddle 1.1 eV lower. Its path's highest saddle is another motion's."}, {"member": "hfac", "note": "F* + Hhfac → hfac* + HF. hfac is hexafluoroacetylacetonate. H goes to a bridging F that isn't bonded to that Al atom. Once the gas had left, the ligand moved to another atom. No saddle was found on its path, and the barrier is unknown."}], "agreement": {"margin": 0.03, "all methods but RPBE": {"on_each_member's_sign": {"agree": 3, "disagree": 0}, "on_each_pair's_order": {"agree": 3, "disagree": 0}}, "all methods": {"on_each_member's_sign": {"agree": 3, "disagree": 0}, "on_each_pair's_order": {"agree": 3, "disagree": 0}}, "HSE06-D3(BJ) against r²SCAN+rVV10": {"on_each_member's_sign": {"agree": 3, "disagree": 0}, "on_each_pair's_order": {"agree": 3, "disagree": 0}, "mean_difference": -0.127, "mean_absolute_difference_as_percent_of_the_mean_size": 3.8, "mean_absolute_difference_in_changes_between_members_as_percent_of_their_mean_size": 42.4}, "rev-vdW-DF2 against r²SCAN+rVV10": {"on_each_member's_sign": {"agree": 3, "disagree": 0}, "on_each_pair's_order": {"agree": 3, "disagree": 0}, "mean_difference": -0.00667, "mean_absolute_difference_as_percent_of_the_mean_size": 0.8, "mean_absolute_difference_in_changes_between_members_as_percent_of_their_mean_size": 24.2}, "ωB97M-V against r²SCAN+rVV10": {"on_each_member's_sign": {"agree": 3, "disagree": 0}, "on_each_pair's_order": {"agree": 3, "disagree": 0}, "mean_difference": 0.0467, "mean_absolute_difference_as_percent_of_the_mean_size": 1.4, "mean_absolute_difference_in_changes_between_members_as_percent_of_their_mean_size": 3.0}, "RPBE against r²SCAN+rVV10": {"on_each_member's_sign": {"agree": 3, "disagree": 0}, "on_each_pair's_order": {"agree": 3, "disagree": 0}, "mean_difference": 0.503, "mean_absolute_difference_as_percent_of_the_mean_size": 15.2, "mean_absolute_difference_in_changes_between_members_as_percent_of_their_mean_size": 54.5}}}, {"quantity": "the adsorption energy, in eV", "methods_and_checks": ["A model of a step in thermal atomic layer etching. Materials and reagents are varied systematically, so this pair needn't be a known or workable etch. A star marks what is bound to the surface. Each gas is the one written molecule, though some would condense or form dimers, as those of Al and Ga do strongly. Plane-wave PAW DFT on slabs in the DFT code, with no zero-point terms. A learned potential proposed the structures, r²SCAN+rVV10 converged them, and any other method is a single point on those. This sort missed our check against the temperatures at which chlorosilanes begin to exchange Cl for F on fluoride powders, which tests only an order. Over 14 cases, the path's highest point over the free reagent in r²SCAN+rVV10 put 16 of 22 like pairs (73%) in the measured order, where the mark was 75% and chance gives 50%. No other reagent or sort of surface was tested. Si(CH₃)₄, which doesn't react, lay above SiCl₄ on 5 of the 5 fluorides that have both values, where the mark was 5 of 6. No single step's measured barrier was found. RPBE has no dispersion term, so can put a state that dispersion binds, as it does a large adsorbed molecule, far too high. The methods' agreement is therefore also counted without it. A search with twice the effort and another seed led DFT to a highest saddle or a product over 0.1 eV lower in 8 of 28 repeated cases (by up to 1.19 eV), and to another sort of outcome in 3. On bare oxides alone, it found a lower one in 4 of 7. "], "members": [{"member": "Br", "note": "F* + HBr → Br* + HF. Its own record lists a doubt.", "r²SCAN+rVV10": -0.15, "HSE06-D3(BJ)": -0.2, "rev-vdW-DF2": -0.13, "RPBE": 0.08, "ωB97M-V": -0.15}, {"member": "Cl", "note": "F* + HCl → Cl* + HF. Its own record lists a doubt.", "r²SCAN+rVV10": -0.14, "HSE06-D3(BJ)": -0.17, "rev-vdW-DF2": -0.12, "RPBE": 0.05, "ωB97M-V": -0.14}, {"member": "HCOO", "note": "F* + HCOOH → HCOO* + HF. Once the gas had left, the ligand moved to another atom. Its own record lists a doubt.", "r²SCAN+rVV10": -0.28, "HSE06-D3(BJ)": -0.26, "rev-vdW-DF2": -0.21, "RPBE": 0.09, "ωB97M-V": -0.27}, {"member": "I", "note": "F* + HI → I* + HF. Its own record lists a doubt.", "r²SCAN+rVV10": -0.16, "HSE06-D3(BJ)": -0.24, "rev-vdW-DF2": -0.14, "RPBE": 0.08, "ωB97M-V": -0.17}, {"member": "acac", "note": "F* + Hacac → acac* + HF. acac is acetylacetonate. Its own record lists a doubt.", "r²SCAN+rVV10": -0.48, "HSE06-D3(BJ)": -0.51, "rev-vdW-DF2": -0.39, "RPBE": 0.29, "ωB97M-V": -0.5}, {"member": "hfac", "note": "F* + Hhfac → hfac* + HF. hfac is hexafluoroacetylacetonate. Once the gas had left, the ligand moved to another atom. Its own record lists a doubt.", "r²SCAN+rVV10": -0.53, "HSE06-D3(BJ)": -0.48, "rev-vdW-DF2": -0.4, "RPBE": 0.33, "ωB97M-V": -0.54}], "agreement": {"margin": 0.03, "all methods but RPBE": {"on_each_member's_sign": {"agree": 6, "disagree": 0}, "on_each_pair's_order": {"agree": 10, "disagree": 0, "too_close_to_tell": 5}}, "all methods": {"on_each_member's_sign": {"agree": 0, "disagree": 6}, "on_each_pair's_order": {"agree": 0, "disagree": 10, "too_close_to_tell": 5}}, "HSE06-D3(BJ) against r²SCAN+rVV10": {"on_each_member's_sign": {"agree": 6, "disagree": 0}, "on_each_pair's_order": {"agree": 10, "disagree": 0, "too_close_to_tell": 5}, "mean_difference": -0.02, "mean_absolute_difference_as_percent_of_the_mean_size": 14.9, "mean_absolute_difference_in_changes_between_members_as_percent_of_their_mean_size": 28.1}, "rev-vdW-DF2 against r²SCAN+rVV10": {"on_each_member's_sign": {"agree": 6, "disagree": 0}, "on_each_pair's_order": {"agree": 11, "disagree": 0, "too_close_to_tell": 4}, "mean_difference": 0.0583, "mean_absolute_difference_as_percent_of_the_mean_size": 20.1, "mean_absolute_difference_in_changes_between_members_as_percent_of_their_mean_size": 26.5}, "ωB97M-V against r²SCAN+rVV10": {"on_each_member's_sign": {"agree": 6, "disagree": 0}, "on_each_pair's_order": {"agree": 12, "disagree": 0, "too_close_to_tell": 3}, "mean_difference": -0.005, "mean_absolute_difference_as_percent_of_the_mean_size": 2.9, "mean_absolute_difference_in_changes_between_members_as_percent_of_their_mean_size": 6.2}, "RPBE against r²SCAN+rVV10": {"on_each_member's_sign": {"agree": 0, "disagree": 6}, "on_each_pair's_order": {"agree": 0, "disagree": 10, "too_close_to_tell": 5}, "mean_difference": 0.443, "mean_absolute_difference_as_percent_of_the_mean_size": 152.9, "mean_absolute_difference_in_changes_between_members_as_percent_of_their_mean_size": 166.7}}}, {"quantity": "the reaction energy, in eV", "methods_and_checks": ["A model of a step in thermal atomic layer etching. Materials and reagents are varied systematically, so this pair needn't be a known or workable etch. A star marks what is bound to the surface. Each gas is the one written molecule, though some would condense or form dimers, as those of Al and Ga do strongly. Plane-wave PAW DFT on slabs in the DFT code, with no zero-point terms. A learned potential proposed the structures, r²SCAN+rVV10 converged them, and any other method is a single point on those. This sort missed our check against the temperatures at which chlorosilanes begin to exchange Cl for F on fluoride powders, which tests only an order. Over 14 cases, the path's highest point over the free reagent in r²SCAN+rVV10 put 16 of 22 like pairs (73%) in the measured order, where the mark was 75% and chance gives 50%. No other reagent or sort of surface was tested. Si(CH₃)₄, which doesn't react, lay above SiCl₄ on 5 of the 5 fluorides that have both values, where the mark was 5 of 6. No single step's measured barrier was found. RPBE has no dispersion term, so can put a state that dispersion binds, as it does a large adsorbed molecule, far too high. The methods' agreement is therefore also counted without it. A search with twice the effort and another seed led DFT to a highest saddle or a product over 0.1 eV lower in 8 of 28 repeated cases (by up to 1.19 eV), and to another sort of outcome in 3. On bare oxides alone, it found a lower one in 4 of 7. "], "members": [{"member": "Br", "note": "F* + HBr → Br* + HF. Its own record lists a doubt.", "r²SCAN+rVV10": 1.44, "HSE06-D3(BJ)": 1.17, "rev-vdW-DF2": 1.4, "RPBE": 1.62, "ωB97M-V": 1.33}, {"member": "Cl", "note": "F* + HCl → Cl* + HF. Its own record lists a doubt.", "r²SCAN+rVV10": 1.15, "HSE06-D3(BJ)": 0.95, "rev-vdW-DF2": 1.1, "RPBE": 1.3, "ωB97M-V": 1.07}, {"member": "HCOO", "note": "F* + HCOOH → HCOO* + HF. The surface after is in the lowest form that was found with the ligand on that atom, and not the path's own. Its own record lists a doubt.", "r²SCAN+rVV10": 0.62, "rev-vdW-DF2": 0.61, "RPBE": 0.95, "HSE06-D3(BJ)": 0.54, "ωB97M-V": 0.54}, {"member": "I", "note": "F* + HI → I* + HF. Its own record lists a doubt.", "r²SCAN+rVV10": 1.92, "HSE06-D3(BJ)": 1.54, "rev-vdW-DF2": 1.84, "RPBE": 2.09, "ωB97M-V": 1.78}, {"member": "acac", "note": "F* + Hacac → acac* + HF. acac is acetylacetonate. The surface after is in the lowest form that was found with the ligand on that atom, and not the path's own. Its own record lists a doubt.", "r²SCAN+rVV10": 1.21, "rev-vdW-DF2": 1.19, "RPBE": 1.79, "HSE06-D3(BJ)": 1.0, "ωB97M-V": 0.94}, {"member": "hfac", "note": "F* + Hhfac → hfac* + HF. hfac is hexafluoroacetylacetonate. The surface after is in the lowest form that was found with the ligand on that atom, and not the path's own. Its own record lists a doubt.", "r²SCAN+rVV10": 1.45, "rev-vdW-DF2": 1.5, "RPBE": 2.27, "HSE06-D3(BJ)": 1.32, "ωB97M-V": 1.18}], "agreement": {"margin": 0.03, "all methods but RPBE": {"on_each_member's_sign": {"agree": 6, "disagree": 0}, "on_each_pair's_order": {"agree": 13, "disagree": 2}}, "all methods": {"on_each_member's_sign": {"agree": 6, "disagree": 0}, "on_each_pair's_order": {"agree": 11, "disagree": 4}}, "HSE06-D3(BJ) against r²SCAN+rVV10": {"on_each_member's_sign": {"agree": 6, "disagree": 0}, "on_each_pair's_order": {"agree": 14, "disagree": 0, "too_close_to_tell": 1}, "mean_difference": -0.212, "mean_absolute_difference_as_percent_of_the_mean_size": 16.3, "mean_absolute_difference_in_changes_between_members_as_percent_of_their_mean_size": 25.3}, "rev-vdW-DF2 against r²SCAN+rVV10": {"on_each_member's_sign": {"agree": 6, "disagree": 0}, "on_each_pair's_order": {"agree": 14, "disagree": 0, "too_close_to_tell": 1}, "mean_difference": -0.025, "mean_absolute_difference_as_percent_of_the_mean_size": 3.2, "mean_absolute_difference_in_changes_between_members_as_percent_of_their_mean_size": 10.4}, "ωB97M-V against r²SCAN+rVV10": {"on_each_member's_sign": {"agree": 6, "disagree": 0}, "on_each_pair's_order": {"agree": 13, "disagree": 1, "too_close_to_tell": 1}, "mean_difference": -0.158, "mean_absolute_difference_as_percent_of_the_mean_size": 12.2, "mean_absolute_difference_in_changes_between_members_as_percent_of_their_mean_size": 20.3}, "RPBE against r²SCAN+rVV10": {"on_each_member's_sign": {"agree": 6, "disagree": 0}, "on_each_pair's_order": {"agree": 12, "disagree": 2, "too_close_to_tell": 1}, "mean_difference": 0.372, "mean_absolute_difference_as_percent_of_the_mean_size": 28.6, "mean_absolute_difference_in_changes_between_members_as_percent_of_their_mean_size": 62.0}}}]}